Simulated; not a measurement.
{"formula": "Cu2MgSnS4", "space_group": "I-42m", "property": "self-trapping of a carrier as a small polaron", "of": {"carrier": "electron"}, "method": {"name": "r²SCAN supercell at one k-point, searched from several distortions in PBEsol, with the carrier's self-interaction avoided by taking its energy from an orbital of the distorted, neutral cell and its forces from a run with a twentieth of it, and corrected for the cell's size", "program": "VASP 6.6.1, with our DFT code for the permittivities, and pydefect 0.10.1 for the correction", "known_error": "In 34 cases in oxides and halides, of which only three were free holes, it agreed with measurement on whether a carrier traps itself."}, "notes": ["The supercell has 48 atoms, and its images lie 10.3 Å apart. In that cell, at one mean-value k-point, away from Γ, VASP relaxed one starting distortion with PBEsol, and then with r²SCAN the lowest that stayed localised. In r²SCAN, at that k-point, the undistorted cell's lowest empty orbital is 55% on S, 36% on Sn and 7% on Cu, counting only what lies within spheres about the atoms, which would miss much of it if it is s-like. The electron's level is the energy of the lowest empty orbital of the distorted, neutral cell.", "A starting distortion around a single atom was calculated for Sn, and for no other element.", "The values leave out spin–orbit coupling.", "The remaining notes are on the crystal's structure and ground state.", "r²SCAN puts Cu's and Ag's filled d levels too high, so such a compound's gap is typically 0.6 to 1.1 eV too narrow, and can close."], "structure": {"cell": {"a": 5.523, "c": 10.813}, "sites": [["Cu", "4d", 0, 0.5, 0.25], ["Mg", "2a", 0, 0, 0], ["Sn", "2b", 0, 0, 0.5], ["S", "8i", 0.2484, 0.2484, 0.3641]], "relaxed_in": "r²SCAN", "starting_structure": "a calculated one, made by putting other elements into a structure from the Materials Project or the Crystallography Open Database and relaxing it with the learned potential PET-OMat"}, "values": {"trapping_energy_eV": 0.0}, "ground_state": {"method": "r²SCAN", "program": "our DFT code", "energy_above_hull_meV_per_atom": 19, "magnetic_order": "none"}, "notes_on_the_results": {"notes": ["A localised electron is only metastable, and costs 0.38 eV more than a free one at the conduction-band bottom. So the trapping energy is given as 0. Its level lies 0.03 eV below that edge, and the distortion costs 0.41 eV.", "23% of its orbital is on one Sn, with 46% in all on four S nearby. The Sn's 4 bonds to S, of 2.43 Å, lengthen by 0.14 Å.", "These energies already include pydefect's correction for the cell's small size, mostly for the ions' polarisation beyond it. It lowers the electron's energy by 0.05 eV and deepens its level by 0.10 eV, but those parts depend on the supercell, and only the totals belong to the crystal. The correction uses a high-frequency permittivity of 7.4 to 8.4 by axis, and a static permittivity of 9.9 to 10.2 by axis."]}, "run_times": {"this_property": ["Our DFT code, r²SCAN DFPT Γ-point phonons, permittivity and Born charges with their ground state (8 atoms, 245 k-points, 980-point k-mesh for the density and further k-points of its own for the field's response): 80 s on 16 vCPUs (AMD EPYC).", "pydefect, finite-size charge corrections, 2 runs: 2 s each on 4 vCPUs (Intel Xeon)."]}}